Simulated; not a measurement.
{"formula": "Ba3V4O13", "space_group": "C2/c", "property": "effective masses", "method": {"name": "r²SCAN without spin–orbit coupling or phonons, as the bare bands' conductivity masses, averaged over each edge's carriers at 300 K", "program": "The DFT code and BoltzTraP2 26.3.1"}, "notes": ["A carrier's mass is the harmonic mean over directions.", "The distance to the next band is the least at one k-point, among the states within 0.1 eV of the edge.", "A density-of-states mass gives the effective density of states at 300 K, and can lie under the conductivity mass where a band isn't parabolic.", "Values are capped at 50 mₑ. A heavier mass is only rough, and the interpolation's noise can make it far too light.", "Coordinates of k are in the reciprocal axes of the conventional cell.", "The remaining notes are on the crystal's structure and ground state.", "In our tests on thirteen oxides of pentavalent V, the gap in r²SCAN was from 13% narrower than the measured one to 30% wider, and more often wider."], "caution": "Some of these results are doubtful; see the notes after them.", "structure": {"cell": {"a": 15.964, "b": 8.874, "c": 10.247, "beta": 111.58}, "sites": [["Ba", "4e", 0, 0.0998, 0.25], ["Ba", "8f", 0.2029, 0.1713, 0.6899], ["V", "8f", 0.0904, 0.1931, -0.0018], ["V", "8f", 0.1108, 0.4767, 0.3647], ["O", "4e", 0, 0.4227, 0.25], ["O", "8f", 0.0198, 0.1584, 0.5459], ["O", "8f", 0.1105, 0.3937, -0.0062], ["O", "8f", 0.1298, 0.0963, 0.8914], ["O", "8f", 0.1438, 0.138, 0.1659], ["O", "8f", 0.1619, 0.3184, 0.4356], ["O", "8f", 0.1669, 0.4516, 0.7729]], "relaxed_in": "r²SCAN", "starting_structure": "a measured one from the Crystallography Open Database"}, "values": {"electron_mass_mₑ": 31, "electron_masses_by_direction_mₑ": {"at 11° from c": 18, "at 11° from the normal to the bc plane": 40, "along b": "over 50"}, "electron_density_of_states_mass_mₑ": 15, "effective_density_of_conduction_states_at_300_K_per_cm3": 1.5e+21, "conduction_bottom_at": "zone-boundary point k = (1, 0, 0)", "distance_to_the_next_conduction_band_eV": 0.0, "hole_mass_mₑ": 7.4, "hole_masses_by_direction_mₑ": {"at 2° from c": 2.8, "at 2° from the normal to the bc plane": 28, "along b": "over 50"}, "hole_density_of_states_mass_mₑ": 13, "effective_density_of_valence_states_at_300_K_per_cm3": 1.1e+21, "valence_top_at": "zone-boundary point k = (0, 0, 0.5)", "distance_to_the_next_valence_band_eV": 0.0}, "ground_state": {"method": "r²SCAN", "program": "dft", "energy_above_hull_meV_per_atom": 2, "magnetic_order": "none"}, "notes_on_the_results": {"notes": ["Electrons, whose edge lies at the zone-boundary point k = (1, 0, 0): 17.8 mₑ at 11° from c, 40.3 at 11° from the normal to the bc plane and 66 along b, with a harmonic mean of 31.2. Their density-of-states mass, with all bands and valleys, is 15.2 mₑ. At the edge's own wavevector, the next band lies 0.10 eV higher. Among the states within 0.1 eV of the edge, that vertical distance falls to zero.", "Holes, whose edge lies at the zone-boundary point k = (0, 0, 0.5): 2.78 mₑ at 2° from c, 27.7 at 2° from the normal to the bc plane and 100 along b, with a harmonic mean of 7.40. Their density-of-states mass, with all bands and valleys, is 12.6 mₑ. Two bands meet at the edge."], "on_the_method": {"known_error": "We have no test on bands as narrow as its electrons' and holes', whose masses depend strongly on the functional, and whose real carriers often hop as small polarons."}}, "run_times": {"this_property": ["r²SCAN single point with band energies, 6 runs (40 atoms, 18 k-points): from 10 s (bands at 1 k-point) to 4.0 min (bands at 320 k-points) on 16 vCPUs, summing to 11 min.", "BoltzTraP2, band interpolation and Boltzmann transport (40 atoms, 14 bands, 440 irreducible k-points): 6 s on 4 vCPUs (AMD EPYC).", "Together these used 3.0 vCPU-hours."]}}